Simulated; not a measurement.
{"formula": "BaCo4InO7", "space_group": "P1", "property": "band gap and magnetic moments under pressure", "method": {"name": "r²SCAN+U (U = 2.3 eV on Co), from cells of slightly less and more volume with the shape and atoms relaxed, at 0 K", "program": "dft", "known_error": "In our tests of r²SCAN on nine mostly stiff crystals without moments, the gap's dE/d ln V was on average 1.0 eV from the measured one and its dE/dP 7 meV per GPa, though a soft crystal's error per GPa can be many times that, and those tests say nothing of a magnet's slopes."}, "notes": ["The remaining notes are on the crystal's structure and ground state.", "In our tests on oxides, the gap in r²SCAN with a U missed measured ones by 0.5 eV on average, and was about as often too wide as too narrow.", "r²SCAN+U can choose the wrong magnetic order, or give one to a crystal that really has none.", "With a U, an order of the d orbitals can distort a crystal far more than it really does."], "caution": "The crystal's structure or ground state is in some doubt; see the notes after the results.", "structure": {"cell": {"a": 6.215, "b": 6.236, "c": 10.156, "alpha": 90.29, "beta": 90.16, "gamma": 119.88}, "sites": [["Ba", "1a", 0, 0, 0], ["Ba", "1a", 0.3281, 0.6735, 0.5052], ["Co", "1a", 0.0117, 0.498, 0.8145], ["Co", "1a", 0.3216, 0.1593, 0.3152], ["Co", "1a", 0.4831, 0.9994, 0.8149], ["Co", "1a", 0.5051, 0.5236, 0.8196], ["Co", "1a", 0.6574, 0.3375, 0.5647], ["Co", "1a", 0.6698, 0.3347, 0.0654], ["Co", "1a", 0.8175, 0.6835, 0.3151], ["Co", "1a", 0.8534, 0.1817, 0.3157], ["In", "1a", 0.3238, 0.6789, 0.1246], ["In", "1a", 0.9985, 0.9971, 0.6232], ["O", "1a", 0.0056, 0.4437, 0.0039], ["O", "1a", 0.1391, 0.8365, 0.2319], ["O", "1a", 0.154, 0.8232, 0.7419], ["O", "1a", 0.1833, 0.3711, 0.2665], ["O", "1a", 0.1983, 0.3478, 0.7405], ["O", "1a", 0.3219, 0.1103, 0.5026], ["O", "1a", 0.4469, 0.0005, 0.0033], ["O", "1a", 0.541, 0.5504, 0.0022], ["O", "1a", 0.6609, 0.8676, 0.2483], ["O", "1a", 0.664, 0.3473, 0.7592], ["O", "1a", 0.6709, 0.3354, 0.2595], ["O", "1a", 0.6879, 0.8545, 0.7612], ["O", "1a", 0.7731, 0.6719, 0.5034], ["O", "1a", 0.8685, 0.2032, 0.5024]], "relaxed_in": "r²SCAN+U (U = 2.3 eV on Co)", "starting_structure": "a calculated one from the Materials Project"}, "values": {"gap_slope_with_pressure_meV_per_GPa": -10.1, "gap_slope_with_log_volume_eV": 1.33, "least_direct_gap_slope_with_log_volume_eV": 1.33, "log_moment_slope_with_log_volume": 0.17, "hydrostatic_bulk_modulus_GPa": 132}, "ground_state": {"method": "r²SCAN+U", "program": "dft", "energy_above_hull_meV_per_atom": 17, "band_gap_eV": 0.74, "magnetic_order": "ferrimagnetic"}, "notes_on_the_results": {"notes": ["With 2% less and more volume (steps of 0.02 in ln V), and the shape and atoms relaxed, in the same magnetic order, the pressure changes by +2.75 and −2.52 GPa, which is a bulk modulus of 132 GPa. Each 1% of volume changes a by 0.32%, b by 0.31% and c by 0.36%, and the angles too.", "The r²SCAN+U gap changes by −26 meV when squeezed and by +27 meV when stretched, so dE/d ln V is 1.33 eV and dE/dP is −10.1 meV per GPa.", "The least direct gap changes by −27 meV when squeezed and by +26 meV when stretched, so its dE/d ln V is 1.33 eV and its dE/dP is −10.1 meV per GPa.", "The integral of the spin density's size, which is 0.93 μB per atom, changes by −0.35% when squeezed and by +0.33% when stretched, so d ln m/d ln V is 0.17.", "The remaining notes are on the crystal's structure and ground state.", "The crystal's relaxation moved far from the starting structure.", "The crystal's relaxation began in space group P6_3mc with 26 atoms in the primitive cell, and didn't keep that symmetry.", "Its opposed Co moments are equal, as in an antiferromagnet, and it counts as ferrimagnetic only because no symmetry relates their sites."]}, "run_times": {"this_property": ["r²SCAN+U relaxation in a fixed cell, 11 runs (26 atoms, 120 k-points, spin-polarised): from 4.5 min (5 steps) to 8.9 min (10 steps) on 16 vCPUs (AMD EPYC), summing to 74 min.", "r²SCAN+U single point with band energies, 3 runs (26 atoms, 120 k-points, spin-polarised): from 1.9 min (bands at 98 k-points) to 2.6 min (bands at 105 k-points) on 16 vCPUs (AMD EPYC), summing to 6.7 min.", "Together these used 21 vCPU-hours."]}}